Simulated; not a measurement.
{"formula": "Cs3Bi2Br9", "space_group": "P-3m1", "property": "Seebeck coefficient against doping and temperature", "of": {"carriers": "holes"}, "method": {"name": "Boltzmann equation at a constant relaxation time, on r²SCAN's bands with spin–orbit coupling and without rVV10", "program": "The DFT code and BoltzTraP2 26.3.1", "known_error": "In our only tests with gaps over 1 eV in r²SCAN, on three oxides and TiCoSb, whose gaps reach 2.2 eV, it fell short of all 14 measured coefficients, typically by a third. Our checks add no k-points between the lines that a note describes, so a value can occasionally be off by several times what they show, above all where many bands cross near an edge, as in a supercell."}, "notes": ["Each mass is that of one parabolic band with as many holes and the same conductivity or Seebeck coefficient.", "The values without an axis are for grains of all orientations side by side.", "While one sign of carrier conducts, the coefficient depends on how the relaxation time changes with energy, and not on its length. The second set of values has scattering in proportion to the density of states, which in doped crystals missed measurements by more, nearly always falling short, and sometimes had the wrong sign.", "The highest power factor is sought among the dopings of 10¹⁷ to 10²¹ per cm³ that give the coefficient the carriers' own sign, and leave the Fermi level within 0.5 eV of the gap.", "Doping only moves the Fermi level in the static crystal's bands, which is crude at 10²¹ per cm³. Phonon drag and polarons are left out, and whether the crystal can be so doped or so heated isn't calculated.", "The remaining notes are on the crystal's structure and ground state.", "Without spin–orbit coupling, the gap in r²SCAN+rVV10 of a compound of Pb, Bi or Po can be far wider than the real one, as it is in PbTe and Bi₂Te₃.", "With spin–orbit coupling a gap in r²SCAN+rVV10 is usually too narrow, so it needn't be nearer the real one than the gap without."], "values": {"net_doping_per_cm3": [1e+18, 1e+19, 1e+20, 1e+21], "seebeck_coefficient_microvolt_per_K": {"300 K": [603, 404, 207, 41], "600 K": [659, 460, 262, 63], "900 K": [684, 486, 287, 81]}, "seebeck_coefficient_with_scattering_by_density_of_states_microvolt_per_K": {"300 K": [594, 395, 195, 11], "600 K": [638, 440, 240, 40], "900 K": [667, 468, 269, 70]}, "seebeck_coefficient_by_axis_microvolt_per_K": {"a": {"300 K": [624, 426, 228, 56], "600 K": [681, 482, 283, 78], "900 K": [702, 504, 304, 96]}, "c": {"300 K": [592, 393, 194, 26], "600 K": [643, 445, 246, 47], "900 K": [669, 470, 271, 64]}}, "conductivity_over_relaxation_time_1e18_per_ohm_m_s": {"300 K": [0.022, 0.22, 2.1, 18], "600 K": [0.019, 0.19, 1.9, 14], "900 K": [0.016, 0.16, 1.5, 11]}, "conductivity_over_relaxation_time_by_axis_1e18_per_ohm_m_s": {"a": {"300 K": [0.011, 0.11, 1.2, 13], "600 K": [0.012, 0.12, 1.2, 11], "900 K": [0.011, 0.11, 1.1, 8.9]}, "c": {"300 K": [0.042, 0.42, 4.1, 26], "600 K": [0.033, 0.33, 3.2, 21], "900 K": [0.025, 0.25, 2.4, 16]}}, "undoped_seebeck_coefficient_microvolt_per_K": {"900 K": -238}, "undoped_seebeck_coefficient_with_scattering_by_density_of_states_microvolt_per_K": {"900 K": -744}, "undoped_seebeck_coefficient_by_axis_microvolt_per_K": {"a": {"900 K": -553}, "c": {"900 K": 438}}, "undoped_conductivity_over_relaxation_time_1e18_per_ohm_m_s": {"900 K": 4.4e-05}, "undoped_conductivity_over_relaxation_time_by_axis_1e18_per_ohm_m_s": {"a": {"900 K": 4.5e-05}, "c": {"900 K": 4.2e-05}}, "undoped_carriers_of_each_sign_per_cm3": {"900 K": 1100000000000000.0}, "fermi_level_below_the_valence_band_top_eV": {"300 K": [-0.13, -0.07, 0.0, 0.15], "600 K": [-0.3, -0.18, -0.05, 0.13], "900 K": [-0.49, -0.31, -0.13, 0.11]}, "conductivity_mass_in_electron_masses": {"300 K": [1.3, 1.3, 1.3, 1.6], "600 K": [1.5, 1.5, 1.5, 2.0], "900 K": [1.8, 1.8, 1.9, 2.5]}, "seebeck_mass_in_electron_masses": {"300 K": [2.3, 2.3, 2.2, 1.4], "600 K": [1.8, 1.8, 1.7, 1.1], "900 K": [1.5, 1.5, 1.4, 0.94]}, "highest_power_factor_over_relaxation_time_1e10_W_per_m_K2_s": {"300 K": 9.5, "600 K": 15, "900 K": 16}, "doping_at_that_power_factor_per_cm3": {"300 K": 2e+20, "600 K": 3e+20, "900 K": 3e+20}, "seebeck_coefficient_at_that_power_factor_microvolt_per_K": {"300 K": 168, "600 K": 182, "900 K": 193}, "gap_of_these_bands_eV": 1.92}, "structure": {"cell": {"a": 7.896, "c": 9.798}, "sites": [["Cs", "1a", 0, 0, 0], ["Cs", "2d", "1/3", "2/3", 0.336], ["Bi", "2d", "1/3", "2/3", 0.8068], ["Br", "3e", 0.5, 0, 0], ["Br", "6i", 0.1638, 0.8362, 0.6593]], "relaxed_in": "r²SCAN+rVV10", "starting_structure": "a measured one from the Crystallography Open Database"}, "ground_state": {"method": "r²SCAN+rVV10", "program": "dft", "energy_above_hull_meV_per_atom": 0, "magnetic_order": "none"}, "notes_on_the_results": {"notes": ["The bands have a gap of 1.92 eV, against a gap of 2.78 eV without spin–orbit coupling.", "Within 0.3 eV of their top, the valence bands have maxima at a point near k = (0.1, 0.1, 0) (one valley). Here k is in the reciprocal axes of the conventional cell. Valleys with a barrier of under 15 meV between them count as one. Where two bands cross, the interpolation can make the crossing look like a valley.", "The sums count the calculated bands' states within 1.2 eV of the band edges, with BoltzTraP2's limit on the Fermi function's argument (fd._FD_XMAX) set to 60. For the second set, our script finds the mean squared velocity at each energy in bins of 0.005 meV, on up to eight randomly shifted k-meshes.", "BoltzTraP2 interpolated the bands from 230 k-points that symmetry leaves distinct, and misses further points near the edges by about 1 meV. The crystal's lattice planes lie up to 9.8 Å apart, so each k-point near a band edge was put on a line of 16 across the zone, at right angles to those planes. As a check, the sums were repeated with lines of half as many, and with a Fourier series that is smoother from one line to the next, each time with other random shifts. That changes the given tables of Seebeck coefficients and conductivities by 1% or less, with a coefficient's size taken as at least 86 μV/K and at most 500.", "The undoped values hang on the gap, and the coefficient above all on the assumption that electrons and holes have the same relaxation time. At 900 K they hold only for a perfect crystal, since a real one's defects can outnumber so few carriers. At 300 and 600 K so few carriers cross the gap that they aren't given."]}, "run_times": {"this_property": ["r²SCAN single point, 2 runs (14 atoms): 8 s (18 k-points) and 23 s (100 k-points) on 4 vCPUs (AMD EPYC).", "r²SCAN single point with band energies (14 atoms, 18 k-points, bands at 45 k-points): 11 s on 16 vCPUs (AMD EPYC).", "r²SCAN single point with band energies (14 atoms, 18 k-points, bands at 15 k-points): 18 s on 4 vCPUs (AMD EPYC).", "r²SCAN+SOC single point with band energies, 3 runs (14 atoms, 18 k-points): from 17 s (bands at 14 k-points) to 65 s (bands at 80 k-points) on 16 vCPUs (Intel Xeon), summing to 1.8 min.", "r²SCAN+SOC single point with band energies (14 atoms, 18 k-points, bands at 157 k-points): 87 s on 16 vCPUs (Intel Xeon).", "BoltzTraP2, band interpolation and Boltzmann transport, 3 runs (14 atoms, 12 bands): from 10 s (158 irreducible k-points) to 12 s (230 irreducible k-points) on 4 vCPUs (AMD EPYC), summing to 34 s.", "BoltzTraP2, band interpolation and search for valleys (14 atoms, 12 bands, 79 irreducible k-points): 1 s on 4 vCPUs (AMD EPYC).", "Together these used 61 vCPU-minutes."]}}